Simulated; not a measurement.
{"formula": "C6H8MnO4S2", "space_group": "P2_12_12", "property": "band gap", "method": {"name": "HSE06, without phonons or spin–orbit coupling", "program": "dft", "known_error": "We have no test on such salts of divalent manganese, and in our tests on ten ionic halides without moments, to which it gave 4 to 6 eV, HSE06 was 1.1 to 2.6 eV narrower than the measured band gap."}, "notes": ["HSE06's band edges were sought on its k-mesh, at points where the ground state's bands lie at or near their edges, and where its own levels pointed to a narrower gap. So a place that symmetry doesn't fix is usually taken from those bands, and is only rough.", "Excitations within a partly filled d shell can absorb light far below this gap.", "Coordinates of k are in the reciprocal axes of the conventional cell.", "The remaining notes are on the crystal's structure and ground state.", "r²SCAN+rVV10 can choose the wrong magnetic order, or give one to a crystal that really has none."], "structure": {"cell": {"a": 5.537, "b": 9.276, "c": 8.091}, "sites": [["Mn", "2a", 0, 0, 0.0146], ["H", "4c", 0.0141, 0.2916, 0.4046], ["H", "4c", 0.162, 0.6214, 0.2539], ["H", "4c", 0.1774, 0.9315, 0.5487], ["H", "4c", 0.2422, 0.0815, 0.4236], ["C", "4c", 0.0528, 0.7171, 0.2777], ["C", "4c", 0.1338, 0.9832, 0.431], ["C", "4c", 0.16, 0.2887, 0.1579], ["O", "4c", 0.2061, 0.1866, 0.0619], ["O", "4c", 0.2205, 0.9046, 0.834], ["S", "4c", 0.2464, 0.8731, 0.2623]], "relaxed_in": "r²SCAN+rVV10", "starting_structure": "a measured one from the Crystallography Open Database"}, "values": {"band_gap_eV": 4.89, "gap_type": "indirect", "valence_top_at": "zone-boundary point k = (0, 0, 0.5)", "conduction_bottom_at": "near k = (0.32, 0.11, 0)", "least_direct_gap_eV": 4.98, "least_direct_gap_at": "zone-boundary point k = (0, 0.5, 0)"}, "ground_state": {"method": "r²SCAN+rVV10", "program": "dft", "energy_above_hull_meV_per_atom": 157, "band_gap_eV": 3.12, "magnetic_order": "antiferromagnetic"}, "notes_on_the_results": {"notes": ["The remaining notes are on the crystal's structure and ground state.", "Its volume ends 5% smaller than in the measured structure from which it began. The calculation leaves out thermal and zero-point expansion."]}, "run_times": {"this_property": ["HSE06 single point with band energies (42 atoms, 18 k-points, bands at 9 k-points, spin-polarised): 2.7 min on 16 vCPUs (AMD EPYC)."]}}